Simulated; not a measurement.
{"formula": "BaSeS3", "space_group": "Pnma", "property": "refractive index and optical absorption", "method": {"name": "r²SCAN+rVV10 by independent particles, moved to HSE06's gap, without excitons, local fields, phonons or spin–orbit coupling", "program": "dft", "known_error": "In our tests on 54 crystals with direct gaps over 1.2 eV, it missed the refractive index measured below the gap by 3% on average, while Abbe numbers were about a quarter too high, and absorption near the edge was often only half the measured."}, "notes": ["Local fields, which are strong in a molecule or a molecular ion, would lower the index most along its bonds, and can halve the birefringence.", "The onsets share the error of HSE06's gap. In our tests on 150 semiconductors to which it gave 1 to 4 eV, HSE06 missed the measured gap by 0.3 eV on average, and was up to about 1 eV too narrow in ionic ones.", "The remaining notes are on the crystal's structure and ground state.", "The gap in r²SCAN+rVV10 is typically 20 to 30% too narrow, by our tests."], "values": {"refractive_index_at_long_wavelengths": 2.48, "electronic_permittivity": 6.13, "refractive_index_at_589_nm": 2.69, "refractive_index_at_589_nm_by_polarisation": {"along a": 2.44, "along b": 2.87, "along c": 2.75}, "birefringence_at_long_wavelengths": 0.321, "birefringence_at_589_nm": 0.426, "abbe_number": null, "onset_of_direct_absorption_at_1_per_μm_eV": 2.59, "onset_above_band_gap_eV": 0.29, "onset_of_direct_absorption_at_10_per_μm_eV": 3.13, "direct_absorption_at_589_nm_per_μm": 0, "efficiency_of_an_ideal_solar_cell_0.5_μm_thick_by_direct_absorption_percent": 9.8}, "structure": {"cell": {"a": 7.197, "b": 6.701, "c": 10.93}, "sites": [["Ba", "4c", 0.2473, 0.25, 0.0846], ["Se", "4c", 0.0056, 0.25, 0.7453], ["S", "4c", 0.142, 0.25, 0.5646], ["S", "8d", 0.1323, 0.5084, 0.8382]], "relaxed_in": "r²SCAN+rVV10", "starting_structure": "a calculated one from the Alexandria database"}, "ground_state": {"method": "r²SCAN+rVV10", "program": "dft", "energy_above_hull_meV_per_atom": 35, "magnetic_order": "none"}, "notes_on_the_results": {"notes": ["Every transition is moved up by 0.73 eV, which makes the least direct gap 2.43 eV, as in HSE06. The band gap in HSE06 is 2.30 eV, and without phonons nothing is absorbed between the two.", "The transition across r²SCAN+rVV10's least direct gap, at Γ, is weak: its Kane energy 2|p|²/m is 0.21 eV, as a mean over polarisations (0.00 along a, 0.62 along b and 0.00 along c). That is summed over the 2 transitions within about 0.03 eV of the lowest. The first transition at that point whose mean Kane energy is 1 eV or more lies 0.89 eV higher.", "Some polarisation reaches 1 per μm at 2.50 eV, and at 2.91 eV all of them do, a spread of 0.41 eV. By axis, it is first reached at 2.90 eV along a, 2.50 eV along b and 2.91 eV along c.", "Up to 9 eV, the mean ε₂, smoothed, has peaks of 9.6 at 3.6 eV, 6.7 at 4.6 eV and 9.2 at 7.9 eV.", "The mean index rises by 0.2551 from 656 to 486 nm, for an Abbe number of 6.6, which doesn't count, since the crystal absorbs at or near those wavelengths.", "Sunlight (AM1.5G) offers 9.0 mA/cm² above the band gap of 2.30 eV, of which a film 500 nm thick on a mirror, with no reflection at its front, absorbs 5.4 by direct transitions. With only the radiative loss of a perfect absorber with that gap, a film's efficiency would be 9.8%."]}, "run_times": {"this_property": ["HSE06 single point with band energies (20 atoms, 24 k-points, bands at 5 k-points): 37 s on 32 vCPUs (AMD EPYC).", "r²SCAN+rVV10 single point with independent-particle optics, 2 runs (20 atoms, 36 k-points): 52 s (1 k-point for the optics, 56 empty bands) and 11 min (115 empty bands) on 4 vCPUs (AMD EPYC).", "Together these used 68 vCPU-minutes."]}}